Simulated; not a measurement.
{"formula": "Cs2K3OsO6", "space_group": "C2/m", "property": "refractive index and optical absorption", "method": {"name": "r²SCAN by independent particles, moved to HSE06's gap, without excitons, local fields, phonons or spin–orbit coupling", "program": "dft", "known_error": "We have no test on magnets, and in our tests on 54 other crystals with direct gaps over 1.2 eV, it missed the refractive index measured below the gap by 3% on average."}, "notes": ["Spin–orbit coupling, which is left out, may change the gap and this spectrum.", "The onsets share the error of HSE06's gap. In our one test on a magnet of a 4d or 5d metal HSE06's gap was about 2 eV wider than the measured one, and in 44 magnetic insulators of 3d metals it missed by 0.7 eV on average.", "The remaining notes are on the crystal's structure and ground state.", "The magnetic orders were compared without spin–orbit coupling, which is strong on Os, and can change which is lowest.", "r²SCAN can choose the wrong magnetic order, or give one to a crystal that really has none."], "caution": "Some of these results are doubtful; see the notes after them.", "structure": {"cell": {"a": 6.791, "b": 12.009, "c": 6.145, "beta": 111.74}, "sites": [["Cs", "4g", 0, 0.1695, 0], ["K", "2c", 0, 0, 0.5], ["K", "4h", 0, 0.3512, 0.5], ["Os", "2b", 0, 0.5, 0], ["O", "4i", 0.3326, 0, 0.1814], ["O", "8j", 0.1787, 0.3868, 0.2005]], "relaxed_in": "r²SCAN", "starting_structure": "a calculated one from the Alexandria database"}, "values": {"refractive_index_at_long_wavelengths": 2.15, "electronic_permittivity": 4.64, "refractive_index_at_589_nm": 1.98, "refractive_index_at_589_nm_by_polarisation": {"along b": 1.72, "at 27° from a": 1.97, "at 49° from c": 2.22}, "birefringence_at_long_wavelengths": 0.275, "birefringence_at_589_nm": 0.5, "abbe_number": null, "onset_of_direct_absorption_at_1_per_μm_eV": 1.46, "onset_above_band_gap_eV": 0.04, "onset_of_direct_absorption_at_10_per_μm_eV": 1.47, "direct_absorption_at_589_nm_per_μm": 0, "efficiency_of_an_ideal_solar_cell_0.5_μm_thick_by_direct_absorption_percent": 15.7}, "ground_state": {"method": "r²SCAN", "program": "dft", "energy_above_hull_meV_per_atom": 29, "magnetic_order": "antiferromagnetic"}, "notes_on_the_results": {"notes": ["Every transition is moved up by 1.18 eV, which makes the least direct gap 1.46 eV, as in HSE06. The band gap in HSE06 is 1.42 eV, and without phonons nothing is absorbed between the two.", "The transition across r²SCAN's least direct gap is weak: its Kane energy 2|p|²/m is 0.02 eV, as a mean over polarisations. No transition at that point up to 3.0 eV higher has a mean Kane energy of 1 eV. But absorption is strong just above that gap, so the transition across the least direct gap doesn't describe the edge.", "The polarisations' onsets lie close together: their spread, from where one reaches 1 per μm to where all do, is 0.04 eV.", "Up to 8 eV, the mean ε₂, smoothed by 0.1 eV, has 5 peaks, of which the lowest in energy and the most prominent are 5.6 at 1.5 eV, 0.77 at 2.3 eV, 8.1 at 4.2 eV and 2.6 at 5.6 eV.", "The mean index rises by 0.2950 from 656 to 486 nm, for an Abbe number of 3.3, which doesn't count, since the crystal absorbs at or near those wavelengths.", "Sunlight (AM1.5G) offers 32.0 mA/cm² above the band gap of 1.42 eV, of which a film 500 nm thick on a mirror, with no reflection at its front, absorbs 15.4. With only the radiative loss of a perfect absorber with that gap, a film's efficiency would be 15.7%. That is as uncertain as the absorption near the edge.", "The shift exceeds the gap that it corrects, so the strength of the absorption near the edge is uncertain. Where that absorption is strong, the index is uncertain too, even at long wavelengths. In a magnet one shift for all transitions is crude, and those within an ion's own shell, which colour many such crystals, are missing. If p, d or f levels of Os form a band edge, spin–orbit coupling mixes them, which can brighten a weak or forbidden transition, though not one that parity forbids.", "HSE06 can hold up moments and open a false gap in a compound of a 4d or 5d metal that is really a metal, as many ruthenates and molybdates are.", "The remaining notes are on the crystal's structure and ground state.", "Without a U, the gap in r²SCAN of a compound with moments on an open d shell can be several times too narrow."]}, "run_times": {"this_property": ["HSE06 single point with band energies (24 atoms, 18 k-points, bands at 10 k-points, spin-polarised): 2.3 min on 16 vCPUs (Intel Xeon).", "r²SCAN single point with independent-particle optics (24 atoms, 240 k-points, 198 bands, k·p interpolation between the k-points, spin-polarised): 4.2 min on 16 vCPUs (Intel Xeon).", "r²SCAN single point with independent-particle optics (24 atoms, 240 k-points, 1 k-point for the optics, 39 empty bands, spin-polarised): 1.8 min on 16 vCPUs (Intel Xeon).", "Together these used 2.2 vCPU-hours."]}}